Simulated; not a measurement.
{"formula": "Ti2Ir", "space_group": "I4/mmm", "property": "Bader charges", "method": {"name": "r²SCAN, with Bader's analysis of an all-electron density by linearised augmented plane waves (LAPW), on the structure that was relaxed by PAW", "program": "The DFT code, after a first analysis in the DFT code", "known_error": "LAPW is used since a first analysis by PAW showed a very flat density between the atoms. There a small change of the density can create, remove or multiply the electrons outside the atoms, and the DFT code warns that even a small error or strain can change an atom's charge by over 1 e. We give no figure for LAPW's own error, and these values are for one functional, one volume and one k-mesh, and for its default basis. A larger basis can still change or remove a faint maximum."}, "notes": ["A Bader charge is not an oxidation state: in a salt it's usually smaller, and in an alloy it also counts how the atoms share the space.", "Our own script averages the atoms' charges, and gives any maximum of the density on a bond between two like atoms of a non-metal or metalloid to those atoms.", "Electrons between the atoms, as in an electride, count as an atom's unless the density has a maximum there.", "The values leave out spin–orbit coupling."], "caution": "The crystal's structure or ground state is in some doubt; see the notes after the results.", "values": {"mean_charges_e": {"Ti": 1.0, "Ir": -1.81}, "mean_basin_volumes_Å3": {"Ti": 11.2, "Ir": 22.4}, "electrons_outside_the_atoms_per_formula_unit": 0.19}, "structure": {"cell": {"a": 3.061, "c": 9.756}, "sites": [["Ti", "4e", 0, 0, 0.3378], ["Ir", "2a", 0, 0, 0]], "relaxed_in": "r²SCAN", "starting_structure": "a calculated one, made by putting other elements into a structure from the Materials Project or the Crystallography Open Database and relaxing it with the learned potential PET-OMat"}, "ground_state": {"method": "r²SCAN", "program": "dft", "energy_above_hull_meV_per_atom": 0, "magnetic_order": "none"}, "notes_on_the_results": {"notes": ["The density has maxima away from the nuclei, whose 0.19 electrons per formula unit belong to no atom.", "Those maxima are faint: on the way to a nearby nucleus the density falls by at most 0.41%. The charges of a formula unit's atoms add up to the electrons outside the atoms, and so depend on them too.", "No other run in this record confirms LAPW's figures.", "The remaining notes are on the crystal's structure and ground state.", "Learned potentials relaxed some other structures of this formula and put them higher, and DFT didn't calculate them, so one may still be lower."]}, "run_times": {"this_property": ["r²SCAN single point with Bader charges (3 atoms, 4,608 k-points): 17 s on 4 vCPUs (AMD EPYC).", "r²SCAN all-electron LAPW single point with Bader charges (3 atoms, 4,608 k-points): 2.1 min on 4 vCPUs (Intel Xeon).", "Together these used 9.7 vCPU-minutes."]}}